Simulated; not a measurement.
{"formula": "Nb3W2Mo2", "space_group": "P-1", "property": "plasma frequency and Fermi velocity", "method": {"name": "r²SCAN", "program": "The DFT code and BoltzTraP2 26.3.1", "known_error": "In our tests on 28 metals, its plasma frequencies missed the measured ones by 13% in the median and were mostly too high, most of all in the magnets Fe and FeSn, at 1.7 and 2.6 times the measured."}, "notes": ["BoltzTraP2 interpolated the bands from 2789 irreducible k-points. The sums over the Fermi surface are at 300 K, without spin–orbit coupling. The plasma frequency is Drude's, unscreened. All electrons are taken to have one mean free path λ, which isn't calculated. Correlations that make electrons heavier are left out."], "caution": "The crystal's structure or ground state is in some doubt; see the notes after the results.", "structure": {"cell": {"a": 2.79, "b": 6.985, "c": 6.985, "alpha": 118.09, "beta": 97.78, "gamma": 97.35}, "sites": [["Nb", "1a", 0, 0, 0], ["Nb", "2i", 0.4292, 0.5693, 0.7163], ["W", "2i", 0.1465, 0.8607, 0.5682], ["Mo", "2i", 0.2876, 0.7167, 0.1467]], "relaxed_in": "r²SCAN", "starting_structure": "a calculated one from the Alexandria database"}, "values": {"plasma_frequency_eV": 7.05, "rms_fermi_velocity_1e5_m_per_s": 7.9, "resistivity_times_mean_free_path_1e-16_ohm_m2": 8.15, "lowest_plasma_frequency_eV": 6.71, "highest_plasma_frequency_eV": 7.55, "resistivity_times_mean_free_path_along_best_axis_1e-16_ohm_m2": 7.05, "resistivity_times_mean_free_path_along_worst_axis_1e-16_ohm_m2": 9.03}, "ground_state": {"method": "r²SCAN", "program": "dft", "energy_above_hull_meV_per_atom": 40, "magnetic_order": "none"}, "notes_on_the_results": {"notes": ["The plasma frequency is 7.55 eV at 3° from a, 6.87 at 11° from [01−1] and 6.71 at 19° from the normal to the ab plane, with a root mean square of 7.05. On their own k-mesh, these sums have 0.51 states per eV and atom at the Fermi level.", "The resistivity times λ is 7.05 × 10⁻¹⁶ Ω m² along a, 8.68 at 15° from b and 9.03 at 13° from the normal to the ab plane, with a harmonic mean of 8.15.", "The remaining notes are on the crystal's structure and ground state.", "Another structure of this formula, one from Alexandria in space group R-3m, lies 25 meV per atom below the crystal."]}, "run_times": {"this_property": ["r²SCAN single point with band energies, 6 runs (7 atoms, 480 k-points): from 7 s (bands at 320 k-points) to 13 s (bands at 1,394 k-points) on 16 vCPUs (AMD EPYC), summing to 61 s.", "BoltzTraP2, band interpolation and Boltzmann transport, 3 runs (7 atoms, 7 bands): from 11 s (379 irreducible k-points) to 41 s (2,789 irreducible k-points) on 4 vCPUs (Intel Xeon), summing to 68 s.", "Together these used 21 vCPU-minutes."]}}